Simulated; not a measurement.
{"material": "amorphous Si₇₁P₁₉Sr₁₀ oxide", "family": "silicate glasses and oxynitrides", "design": {"base": "Si", "second": "P", "second_percent": 19, "third": "Sr", "third_percent": 10, "fourth": null, "fourth_percent": 0, "nitrogen": 0}, "nominal_atomic_percent": {"O": 66.61, "P": 6.34, "Si": 23.71, "Sr": 3.34}, "method": "One cell of this glass, which learned potentials quenched from the melt and DFT then relaxed. One cell's values scatter about the glass's. Springs kept the hot anions from pairing. So fast a quench leaves more disorder than a real glass has, and the composition may really crystallise or unmix. VASP then calculated the cells in r²SCAN+rVV10 at one k-point, without spin. A cell counts as relaxed if no force is over 0.15 eV/Å. A learned potential proposes how the ions follow a strain or a field, and directions in which it slides are pinned. That can leave one cell's modulus a fifth too high. The moduli are Voigt's averages, an upper bound. Neighbours are counted within 1.32 times the cation's usual distance to its three nearest anions, and their means are over the cations. The mean bond length averages each kind of bond's median. The formation energy is from the elements' crystals and molecules, whose runs had their own cutoff and k-meshes, with no correction. The electrons' responses are plain r²SCAN's. The spectrum is of independent electrons on a finer mesh, with the empty bands raised by HSE06's shift. Tauc's line is fitted where α is 30,000 to 200,000 per cm, and no gap is given where it ends well below the cells' lowest transitions. The index is at 633 nm, from ε∞ in a finite field, with that spectrum's dispersion.", "check_against_measurements": {"summary": "Against measurements on dense films and bulk glasses of oxides and oxynitrides, this method's mean error, and its root-mean-square error in a change, were: density 1% low and 5% (45 cases); Young's modulus 18% low and 21% (29 cases); index 1% high and 3% (34 cases); dielectric constant κ 3% low and 37% (76 cases); Tauc gap 13% low and 23% (31 cases, and 1 with no value). Over amorphous materials of all sorts, they were 1% high and 2% for 50 bond lengths, and 1% high and 13% for 53 coordination numbers. No formation energy or thermal conductivity was compared.", "properties": {"density": {"bar": "met", "least_change_taken_as_resolved": "12%"}, "Young's modulus": {"bar": "missed, with an error in a change of 21% (23% among films), against a bar of 11% and 64% for predicting no change", "least_change_taken_as_resolved": "26%"}, "refractive index": {"bar": "missed, with an error in a change of 4.1% among films, against a bar of 3.5% and 19% for predicting no change", "least_change_taken_as_resolved": "7%"}, "dielectric constant κ": {"bar": "missed, with an error in a change of 37% (45% among films), against a bar of 15% and 90% for predicting no change", "least_change_taken_as_resolved": "57%"}, "Tauc gap": {"bar": "missed, with an error in a change of 23%, against a bar of 9% and 39% for predicting no change", "least_change_taken_as_resolved": "26%"}, "mean bond length": {"bar": "missed, with an error in a change of 2.7% among films, against a bar of 2% and 22% for predicting no change", "least_change_taken_as_resolved": "4%"}, "mean coordination number": {"bar": "missed, with an error in a change of 13% (15% among films), against a bar of 10% and 69% for predicting no change", "least_change_taken_as_resolved": "17%"}}}, "atoms_in_the_cell": {"O": 64, "P": 6, "Si": 23, "Sr": 3}, "density_g_per_cm3": 2.572, "youngs_modulus_gpa": 61.162, "mean_coordination": 4.188, "mean_bond_length_angstrom": 1.733, "formation_energy_ev_per_atom": -2.884, "static_dielectric_constant": 4.97, "refractive_index": 1.514, "tauc_gap_ev": 7.215, "bulk_modulus_gpa": 36.936, "shear_modulus_gpa": 24.984, "electronic_dielectric_constant": 2.265, "hse06_gap_between_levels_at_gamma_ev": 5.868, "failures": [], "structure_from_the_learned_potential": {"cubic_cell_side_angstrom": 11.099, "positions_angstrom": {"O": [[5.866, 2.056, 9.314], [1.556, 1.771, 6.795], [1.539, 7.424, 6.914], [9.902, 2.134, 9.284], [0.602, 1.126, 1.621], [3.616, 9.19, 0.301], [0.328, 9.667, 1.056], [2.632, 4.185, 6.882], [5.895, 2.818, 4.293], [8.319, 1.418, 0.058], [7.628, 9.393, 2.821], [4.884, 9.196, 6.395], [4.808, 10.869, 8.462], [7.082, 5.155, 4.328], [9.891, 8.204, 3.503], [9.435, 8.751, 8.078], [9.325, 10.174, 10.644], [11.035, 8.135, 10.107], [7.697, 6.859, 2.631], [1.864, 6.701, 9.459], [3.242, 3.057, 2.2], [7.254, 10.951, 9.288], [3.81, 6.373, 7.592], [4.954, 9.715, 2.432], [0.624, 6.044, 4.952], [8.212, 3.754, 10.193], [9.261, 8.101, 1.027], [7.042, 8.338, 7.544], [10.618, 5.765, 9.326], [8.725, 6.538, 7.09], [1.828, 0.585, 9.26], [3.31, 2.621, 9.043], [6.582, 0.549, 3.185], [2.736, 10.647, 6.91], [8.842, 0.058, 7.244], [8.021, 2.859, 2.673], [6.622, 1.016, 6.993], [8.398, 1.228, 5.097], [0.246, 10.604, 7.654], [6.836, 10.509, 0.695], [5.025, 4.342, 8.356], [10.026, 9.555, 5.654], [5.029, 4.715, 5.837], [6.595, 7.726, 4.952], [4.632, 3.739, 10.99], [7.212, 10.152, 5.615], [3.02, 6.99, 4.931], [5.645, 2.234, 1.679], [0.465, 6.186, 0.488], [8.094, 7.168, 9.505], [1.396, 2.744, 10.854], [1.144, 8.512, 4.738], [5.078, 6.508, 3.232], [10.057, 3.069, 0.578], [11.058, 3.683, 6.243], [1.991, 3.271, 4.552], [2.656, 5.42, 2.933], [0.729, 3.652, 2.304], [3.105, 8.036, 2.515], [7.605, 3.644, 6.262], [2.54, 10.425, 2.282], [3.535, 1.379, 0.218], [3.291, 8.7, 8.494], [0.165, 10.521, 3.508]], "P": [[9.119, 2.573, 10.469], [3.575, 9.335, 1.746], [1.508, 7.127, 5.376], [8.347, 7.575, 8.087], [0.448, 6.606, 10.157], [7.791, 0.409, 6.149]], "Si": [[4.084, 4.849, 7.131], [6.406, 3.995, 5.301], [4.261, 2.616, 1.04], [6.117, 0.686, 8.532], [2.478, 1.77, 10.127], [6.465, 10.372, 2.262], [6.639, 2.18, 2.974], [9.966, 9.986, 7.194], [3.956, 9.839, 7.566], [6.423, 8.803, 6.124], [0.934, 10.73, 2.096], [4.755, 3.228, 9.454], [2.17, 3.881, 3.074], [8.624, 8.193, 2.522], [1.58, 0.421, 7.647], [3.493, 6.706, 3.37], [6.58, 6.569, 3.823], [10.286, 9.028, 0.129], [0.462, 2.641, 1.058], [7.939, 10.999, 10.729], [1.483, 3.274, 6.136], [2.631, 7.287, 8.15], [10.832, 9.208, 4.336]], "Sr": [[8.886, 5.679, 0.272], [9.456, 3.429, 4.412], [9.33, 4.271, 7.842]]}}, "structure_relaxed_by_dft": {"cubic_cell_side_angstrom": 11.1, "positions_angstrom": {"O": [[5.856, 2.056, 9.338], [1.554, 1.792, 6.823], [1.53, 7.346, 6.908], [9.902, 2.131, 9.296], [0.65, 1.115, 1.608], [3.689, 9.148, 0.299], [0.359, 9.671, 1.003], [2.643, 4.208, 6.887], [5.908, 2.856, 4.275], [8.314, 1.411, 0.049], [7.671, 9.439, 2.839], [4.863, 9.2, 6.41], [4.773, 10.872, 8.477], [7.114, 5.18, 4.355], [9.901, 8.191, 3.523], [9.419, 8.772, 8.039], [9.329, 10.168, 10.616], [11.016, 8.102, 10.091], [7.695, 6.891, 2.634], [1.853, 6.677, 9.459], [3.25, 3.011, 2.229], [7.237, 10.941, 9.282], [3.828, 6.389, 7.607], [4.982, 9.684, 2.441], [0.639, 6.02, 4.905], [8.225, 3.753, 10.218], [9.276, 8.126, 1.04], [7.031, 8.319, 7.539], [10.623, 5.72, 9.378], [8.738, 6.541, 7.089], [1.825, 0.572, 9.279], [3.308, 2.597, 9.024], [6.54, 0.579, 3.149], [2.713, 10.662, 6.907], [8.829, 0.1, 7.232], [8.063, 2.869, 2.68], [6.584, 1.013, 7.006], [8.327, 1.252, 5.093], [0.228, 10.626, 7.671], [6.849, 10.491, 0.692], [5.031, 4.338, 8.356], [10.032, 9.627, 5.632], [5.041, 4.74, 5.836], [6.576, 7.751, 4.941], [4.553, 3.753, 10.979], [7.201, 10.159, 5.637], [3.023, 6.975, 4.928], [5.688, 2.326, 1.648], [0.486, 6.205, 0.515], [8.124, 7.196, 9.497], [1.417, 2.756, 10.856], [1.138, 8.495, 4.778], [5.091, 6.483, 3.228], [10.068, 3.034, 0.587], [11.066, 3.708, 6.27], [1.998, 3.27, 4.571], [2.68, 5.396, 2.922], [0.745, 3.64, 2.307], [3.127, 8.024, 2.516], [7.598, 3.641, 6.288], [2.578, 10.398, 2.246], [3.554, 1.372, 0.22], [3.233, 8.708, 8.485], [0.205, 10.488, 3.472]], "P": [[9.124, 2.568, 10.482], [3.615, 9.305, 1.738], [1.508, 7.096, 5.368], [8.351, 7.585, 8.072], [0.452, 6.586, 10.178], [7.756, 0.428, 6.156]], "Si": [[4.098, 4.867, 7.133], [6.418, 4.013, 5.309], [4.265, 2.622, 1.045], [6.088, 0.682, 8.549], [2.486, 1.762, 10.132], [6.477, 10.375, 2.261], [6.661, 2.211, 2.96], [9.952, 10.024, 7.183], [3.923, 9.845, 7.572], [6.402, 8.811, 6.13], [0.974, 10.711, 2.062], [4.739, 3.228, 9.452], [2.182, 3.862, 3.087], [8.639, 8.214, 2.535], [1.566, 0.434, 7.663], [3.504, 6.688, 3.367], [6.589, 6.579, 3.829], [10.294, 9.026, 0.108], [0.478, 2.633, 1.057], [7.94, 10.989, 10.716], [1.489, 3.29, 6.156], [2.617, 7.272, 8.153], [10.847, 9.209, 4.339]], "Sr": [[8.874, 5.716, 0.256], [9.453, 3.444, 4.454], [9.334, 4.275, 7.861]]}}, "run_times": ["melt and quench on the learned potential PET-MAD-S 1.6 (with VASP's single points, to correct its pressure), 6 runs (96 to 99 atoms): 5,105 to 5,728 s each on 4 vCPUs (AMD EPYC).", "r²SCAN+rVV10 relaxation in VASP, 6 runs (96 to 99 atoms): 300 to 1,706 s each on 16 vCPUs (AMD EPYC, Intel Xeon).", "r²SCAN response to a field in VASP, 4 runs (96 to 99 atoms): 1,014 to 1,768 s each on 16 vCPUs (AMD EPYC, Intel Xeon).", "r²SCAN response to a field in VASP (again, by damped steps, as the Born charges had missed their sum rule), 2 runs (96 to 99 atoms): 2,434 to 2,601 s each on 16 vCPUs (AMD EPYC).", "r²SCAN+rVV10 force constants in VASP, 4 runs (96 to 99 atoms): 698 to 937 s each on 16 vCPUs (AMD EPYC, Intel Xeon).", "r²SCAN+rVV10 elastic constants in VASP, 6 runs (96 to 99 atoms): 814 to 1,401 s each on 16 vCPUs (AMD EPYC, Intel Xeon).", "HSE06 levels in VASP, 4 runs (96 to 99 atoms): 131 to 195 s each on 16 vCPUs (AMD EPYC, Intel Xeon).", "r²SCAN optical spectrum in VASP, 4 runs (96 to 99 atoms): 358 to 763 s each on 16 vCPUs (AMD EPYC, Intel Xeon)."]}